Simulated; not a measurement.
{"formula": "K2PuBr2Cl4", "space_group": "C2/m", "property": "relaxed structure and formation energy", "method": {"name": "r²SCAN+U (U = 1 eV on Pu)", "program": "dft", "known_error": "On 18 oxides and halides of Np and Pu in our tests, each left out of the fit of its elements' energies, it missed measured formation enthalpies by 0.04 eV per atom on average, but, partly against estimated enthalpies, it put some halides 0.05 to 0.27 too low."}, "notes": ["A learned potential took the relaxation's first steps, and DFT finished it. No distortion of lower symmetry was looked for, except any that an order of spins or orbitals brings, so the crystal may be unstable against one.", "The values with spin–orbit coupling rest on a further run, with no atom moved and the spins started along c. All the others leave it out.", "The hull is built from a list of measured and predicted phases of these elements, in the same method. Most of those were relaxed by a learned potential and then loosely by DFT, which in a few left the potential's cell as it was.", "The energies of the metals with a U, and of O₂, F₂ and Cl₂, each have a shift that is fitted to measured formation enthalpies.", "The density takes Pu's mass number as 244.", "The formation energy is relative to bcc K, Pu's fitted energy, solid Br₂ and Cl₂'s fitted energy.", "Our list of phases has no other structure of this formula, so none was compared.", "The moments on plutonium are the spins alone, without the orbital moment, which opposes the spin and is usually as large or larger. The real moments on plutonium, and their order, may be quite different, or they may vanish.", "Plutonium has no stable isotope, so this crystal is radioactive.", "The formation energy isn't corrected for spin–orbit coupling.", "In our tests on NpO₂ and PuO₂, the gap in r²SCAN+U was 0.9 to 1.4 eV too narrow (against the measured gaps in McCleskey et al., J. Appl. Phys. 113, 013515, 2013).", "r²SCAN+U can choose the wrong magnetic order, or give one to a crystal that really has none."], "caution": "Some of these results are doubtful; see the notes after them.", "structure": {"cell": {"a": 13.382, "b": 7.24, "c": 7.566, "beta": 126.32}, "sites": [["K", "4i", 0.2384, 0, 0.7736], ["Pu", "2a", 0, 0, 0], ["Br", "4i", 0.2498, 0, 0.3456], ["Cl", "8j", 0.0528, 0.246, 0.8159]], "relaxed_in": "r²SCAN+U (U = 1 eV on Pu)", "before_relaxation": {"source": "a calculated one, made by putting other elements into a structure from the Materials Project or the Crystallography Open Database and relaxing it with the learned potential PET-OMat", "space_group": "C2/m", "cell": {"a": 13.374, "b": 7.598, "c": 7.718, "beta": 125.09}, "sites": [["K", "4i", 0.2461, 0, 0.7868], ["Pu", "2a", 0, 0, 0], ["Br", "4i", 0.2402, 0, 0.3484], ["Cl", "8j", 0.0567, 0.2389, 0.829]]}}, "values": {"formation_energy_eV_per_atom": -2.054, "energy_above_hull_meV_per_atom": 20, "band_gap_eV": 1.47, "gap_is_direct": false, "least_direct_gap_eV": 1.53, "density_g_per_cm3": 3.51, "volume_Å3_per_atom": 32.81, "magnetic_order": "ferromagnetic", "kind_of_order_is_decided_in_this_method": false, "net_moment_μB_per_formula_unit": 4.0, "band_gap_with_spin_orbit_eV": 1.4, "dimensions_of_bonding": 3, "is_polar": false, "nearest_neighbours_Å": {"Pu–Cl": 2.6, "Pu–Br": 2.77, "K–Cl": 3.22}, "neighbours": {"K": "4 Cl (2 at 3.22 and 2 at 3.25 Å) and 3 Br (1 at 3.33 and 2 at 3.76 Å) [1 more Br at 4.24 Å]", "Pu": "4 Cl at 2.60 Å and 2 Br at 2.77 Å [PuCl₄Br₂ octahedron, angles 86 to 94°]", "Br": "1 Pu at 2.77 Å and 3 K (1 at 3.33 and 2 at 3.76 Å)", "Cl": "1 Pu at 2.60 Å and 2 K at 3.22 and 3.25 Å"}, "lowest_mixture_of_other_formulas": [{"formula": "K2PuCl5", "space_group": "Pnma", "share_of_atoms": 0.593, "formation_energy_eV_per_atom": -2.403, "structure_is_from": "the Materials Project"}, {"formula": "KBr3", "space_group": "Pnma", "share_of_atoms": 0.198, "formation_energy_eV_per_atom": -1.037, "structure_is_by_analogy": true}, {"formula": "K2PuBr6", "space_group": "P2_1/c", "share_of_atoms": 0.111, "formation_energy_eV_per_atom": -1.82, "structure_is_from": "Alexandria"}, {"formula": "PuCl3", "space_group": "P6_3/m", "share_of_atoms": 0.099, "formation_energy_eV_per_atom": -2.461, "structure_is_from": "the Materials Project"}], "energy_above_that_mixture_meV_per_atom": 20}, "notes_on_the_results": {"notes": ["Another state ties with parallel spins, which are shown by convention.", "The magnetic order is undecided, since the lowest states are too close to rank with confidence. The spins lie 7.2 Å or more apart and hardly couple, so they would be paramagnetic at all but the lowest temperatures.", "The gap depends on the order: in r²SCAN+U and on the same k-points, another state, with opposed spins and no net moment, has a gap that is 0.07 eV wider.", "Occupations of the f shells' natural orbitals, out of 1 for each spin, with U = 1 eV on Pu: Pu, majority 0.99 × 4, 0.21, 0.20, 0.08 and minority 0.12 × 2, 0.09, 0.04 × 2, 0.03, 0.00. These 5f orbitals are found without spin–orbit coupling, which would mix them, so the real states are combinations of them.", "The electrons with a U may settle in several states, and this is the lowest that a search found in this cell.", "The band gap is indirect, from Γ to the zone-boundary point k = (1, 0, −0.5). Both edges of the gap belong to the majority spin. The least direct gap within one spin lies at Γ. Here k is in the reciprocal axes of the conventional cell."]}, "run_times": {"relaxation_and_ground_state": ["The learned potential PET-OMat, first guess at the structure, which DFT may not use (9 atoms): 8 s on 4 vCPUs (Intel Xeon).", "r²SCAN+U single point, 12 runs (spin-polarised): from 19 s (9 atoms, 16 k-points, light settings) to 61 s (9 atoms, 36 k-points, light settings) on 4 vCPUs (Intel Xeon), summing to 7.6 min.", "r²SCAN+U single point, 5 runs (spin-polarised): from 13 s (18 atoms, 16 k-points, light settings) to 85 s (18 atoms, 64 k-points) on 16 vCPUs, summing to 3.1 min.", "r²SCAN+U search for the lowest filling of the orbitals, 2 runs (9 atoms, 2×2×2 k-mesh, spin-polarised, light settings): 40 s to 1.9 min each on 4 vCPUs (Intel Xeon).", "r²SCAN+U relaxation (9 atoms, 3×3×3 k-mesh, spin-polarised, 11 steps): 2.0 min on 16 vCPUs (Intel Xeon).", "r²SCAN+U single point with band energies, 2 runs (9 atoms, 128 k-points, spin-polarised): 29 s (bands at 27 k-points) and 79 s (bands at 85 k-points) on 16 vCPUs (Intel Xeon).", "r²SCAN+U single point with band energies (9 atoms, 3×3×3 k-mesh, bands at 15 k-points, spin-polarised): 1.8 min on 4 vCPUs (Intel Xeon).", "r²SCAN+U+SOC single point with band energies (9 atoms, 3×3×3 k-mesh, bands at 15 k-points): 75 s on 16 vCPUs (Intel Xeon).", "Together these used 3.0 vCPU-hours."]}}